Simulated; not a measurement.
{"formula": "CrNiRh2", "space_group": "Pmmm", "property": "electric field gradients and quadrupole couplings", "method": {"name": "r²SCAN", "program": "our DFT code", "known_error": "In our tests on 74 crystals, none a known magnet or with a U, 83 quadrupole couplings lay typically 10% from the measured ones, but small ones can be far off, and in four salts with nearly degenerate d orbitals Fe's Mössbauer splittings were mostly 1.6 to 3 times too large."}, "notes": ["The gradients are for atoms at rest. Vzz is the tensor's principal value of largest size. A coupling is the size of eQVzz/h, for the isotope's tabulated quadrupole moment Q (Stone, IAEA, INDC(NDS)-0833, 2021).", "The gradient at Ni is less sure than the known error says. In our repeats of gradients over 0.3 × 10²¹ V/m² that passed our other checks, our DFT code's and VASP's sizes differed by over a quarter at 17 of 48 sites of Ni and 12 of 44 of Ir, against 4% of all others.", "The gradients are those of the magnetic state, whose order, uneven filling of the orbitals or slight distortion can give a site a gradient or an asymmetry that the structure's symmetry forbids. Where it makes a site's atoms differ, the largest is given. An NQR line leaves out the hyperfine field of that order, which would split it.", "The remaining notes are on the crystal's structure and ground state.", "r²SCAN puts the magnetic metals Cr, Fe and Co too low in energy beside many of their compounds, so one that has been made can seem unstable, most of all where that element is among its competing phases.", "r²SCAN can give a metal moments that are too large, or that the real one lacks, and can choose the wrong order."], "caution": "Some of these results are doubtful; see the notes after them.", "values": {"sites": {"Cr": {"Vzz_1e21_V_per_m2": 2.16, "asymmetry": 0.87, "Vzz_axis": "along c (towards a neighbouring Ni)", "isotope": "53Cr", "quadrupole_coupling_size_MHz": 7.84, "highest_NQR_line_MHz": 4.39}, "Ni": {"Vzz_1e21_V_per_m2": 2.96, "asymmetry": 0.3, "isotope": "61Ni", "quadrupole_coupling_size_MHz": 11.6, "highest_NQR_line_MHz": 5.88}, "Rh": {"Vzz_1e21_V_per_m2": 1.18, "asymmetry": 0.29}}}, "structure": {"cell": {"a": 2.673, "b": 3.599, "c": 5.32}, "sites": [["Cr", "1a", 0, 0, 0], ["Ni", "1c", 0, 0, 0.5], ["Rh", "2t", 0.5, 0.5, 0.2525]], "relaxed_in": "r²SCAN", "starting_structure": "a calculated one from the Alexandria database"}, "ground_state": {"method": "r²SCAN", "program": "our DFT code", "energy_above_hull_meV_per_atom": 63, "magnetic_order": "antiferromagnetic"}, "notes_on_the_results": {"notes": ["By Löwdin's projections, Cr's d orbitals hold 4.96 electrons, and dxy + dx²−y² − (dxz + dyz)/2 − dz² is +0.10, with z along the axis of Vzz. These counts move charge from anions to cations, so they compare only between sites with like neighbours, and to about 0.03 electron. A positive imbalance makes Vzz more positive, but uneven p orbitals, which aren't counted, often outweigh it.", "At Ni and Rh, a coarser mesh of k-points may change the gradient by up to a quarter, or by 0.04 × 10²¹ V/m² where it is small.", "Where the asymmetry is near 1, Vzz's sign and axis say little."]}, "run_times": {"this_property": ["Our DFT code, r²SCAN single point with electric field gradients, 2 runs (8 atoms, spin-polarised): 27 s (1,728 k-points) and 38 s (3,888 k-points) on 16 vCPUs (AMD EPYC).", "Our DFT code, r²SCAN single point (8 atoms, 2,016 k-points, spin-polarised): 71 s on 16 vCPUs (Intel Xeon).", "Together these used 36 vCPU-minutes."]}}